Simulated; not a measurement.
{"kind": "the pinning of a ferroelectric domain wall by a point defect", "material": "AlN", "phase": "wurtzite (P6₃mc), whose non-polar parent has flat hexagonal layers. That phase is assumed, and needn't be the stable one, nor switch in practice", "condition": "on its own relaxed lattice", "wall": "180° wall on (21-30), an IDB* with a kink every 2½ cells, whose step moves those kinks", "defect": "Sc in place of Al paired with O in place of N, with a charge of +1", "site": "at (0.333, 0.667, 0) and (0.333, 0.667, −0.5) of the non-polar parent's cell", "method": "Plane-wave PAW DFT at 0 K, with no applied field and no zero-point energy, in our DFT code, whose builds are named with the runs below. The main method is r²SCAN+rVV10, on whose forces the structures were relaxed. The periodic cell has 216 sites and two walls, and is 27 Å long. Its vectors are held at the clean cell's, midway through a step. The defect repeats every 8.2 Å along the wall, one to 82 Å², and every energy is for that area. A uniform background balances its charge, with no correction. Its images make a charged sheet, whose field can attract a wall that is more polarisable than a domain. One wall was put at 8 places, 1.0 Å apart. At each, the defect began on its own site, wherever the switching had carried that, and its diffusion wasn't searched. Deep in a domain the defect lies 8.5 Å or more from either wall. Each time DFT relaxed it, the learned potential PET-MAD then relaxed 11 shaken copies, and DFT tried the lowest other forms that it found, and those from the wall's other places, if any. A wall's stated distance leaves out any slide or lean of under a fifth of a step. At its lowest place, the host's moves and any empty site count from a clean cell whose wall lies only about there, which can shift them by 0.1 Å or more. A climbing elastic band joins each place to the next. It began on the clean wall's path, and on another too where PET-MAD found a lower one from other orders of the moving rows. The values in r²SCAN, PBEsol, LDA and HSE06 are single points on the main method's structures, stretched to each one's own lattice, which tend to agree better than separate relaxations would. Our DFT code's energies are on a shifted 2×2×1 k-mesh, at a cutoff of 540 eV (510 in HSE06). Its search for lower electronic states was on for each of those points, which were closed shells, without spin.", "numerical_checks": "For 55 cases in AlN, GaN and ZnO, a cell of 1.5 or 2 times the area, with longer columns, changed 54 bindings by 0.012 eV on average (7% of their mean size, and 0.15 eV at most, though some under 0.04 eV rose by half or more), and one by 0.22 eV, or 46% (GaN's N vacancy with a charge of +3, which took another form in the wider cell). But the barrier through the defect, less the clean wall's, fell in 46 of the 47 that have one, on average by about 100% of its mean size, and in nine enough to change its sign. For three defects in PbTiO₃, at 2.25 times the area, those two changes were 27% and 87%. For six at HfO₂'s Pbca wall, at twice the area, they were 7% and 104%, and for a charged vacancy the second changed sign. At another of HfO₂'s (010) walls three bindings fell by 8 to 38%, most for a charged vacancy that had held the wall partway through a step. So barriers, and such bindings, hold only for the cell that is named. Other walls of fluorites, and the niobates, hadn't been compared so. In 16 cases VASP's bindings on the same structures differed by 4% on average. Three times as many shaken copies changed none of 15 defects in AlN, HfO₂ and PbTiO₃ by over 1 meV, but shakes can miss a lower form altogether. Only fluorites can have had such starts, and the method says if they did. ", "series": ["The 180° wall on (21-30), an IDB* with a kink every 2½ cells, whose step moves those kinks, in AlN, on its own relaxed lattice, with a defect at (0.333, 0.667, 0) and (0.333, 0.667, −0.5) of the non-polar parent's cell, in a supercell of 216 sites, changing the defect"], "lab_check": "No measured barrier or binding energy was found, nor any directly measured wall energy, so those are unchecked. The main method met five of six marks on walls' structure and gap, which were set beforehand. At GaN's (10-10) wall one domain's Ga layers lie 7.5 pm along c from the other's N layers, against a measured 8 ± 1 (7% less), and the wall expands by 4.7 pm, against 0 ± 4, which is the miss (1.7% of the planes' spacing; Labat et al., doi:10.1021/acsnano.5b03857). That plane is lower than (11-20), as is seen. The gap there is unchanged within 0.4%, where luminescence suggests a fall of 0.55% (arXiv:1607.04036). That met its mark only barely, so small changes of a gap shouldn't be trusted. In GaN with 31% Sc, the steps between facing columns are 2% larger for the metals, and 15% smaller for N, than those imaged in a film that its authors modelled at that share (arXiv:2312.08645).", "frame": "The wall lies in the xy plane, with the domain A above it and B below, and a step moves it upwards, so that B grows. From the non-polar parent, A's cations are shifted against its anions towards +x, and B's towards −x, and at a 90° wall both towards +z as well. A row is a line of atoms along x.", "meanings": "The binding energy is how far the lowest of the wall's places lies below the defect deep in the domain that it prefers. It's about zero or negative for a defect that repels the wall. The highest climb is the largest rise from any place to a later one as the wall passes, where steps beyond those calculated are taken to have the clean barrier.", "binding_energy_eV": {"r²SCAN+rVV10": 0.086, "r²SCAN": 0.077, "PBEsol": 0.104, "LDA": 0.106, "HSE06": 0.1}, "energy_deep_in_B_less_that_deep_in_A_eV": {"r²SCAN+rVV10": -0.297, "r²SCAN": -0.295, "PBEsol": -0.261, "LDA": -0.272, "HSE06": -0.289}, "clean_wall's_barrier_eV": {"r²SCAN+rVV10": 1.025, "r²SCAN": 1.027, "PBEsol": 0.94, "LDA": 0.976, "HSE06": 1.011}, "barrier_of_the_step_through_the_defect_upwards_and_downwards_eV": {"r²SCAN+rVV10": [0.603, 0.774], "r²SCAN": [0.622, 0.785], "PBEsol": [0.54, 0.698], "LDA": [0.556, 0.722], "HSE06": [0.612, 0.776]}, "highest_climb_to_pass_the_defect_upwards_and_downwards_eV": {"r²SCAN+rVV10": [1.241, 1.408], "r²SCAN": [1.242, 1.4], "PBEsol": [1.137, 1.305], "LDA": [1.175, 1.354], "HSE06": [1.235, 1.4]}, "agreement": "The methods agree on the sign of the defect's binding energy to the wall, and span 27% of the largest value. The methods agree on the sign of the barrier of the step through the defect, as the mean of its two directions, less the clean wall's, and span 6% of the largest value. The methods agree on the sign of the highest climb to pass the defect, in the harder direction, less the clean wall's barrier, and span 6% of the largest value.", "as_the_wall_passes": {"states": ["defect deep in A", "wall 3.4 Å below the pair's middle", "top of band 1", "wall 2.4 Å below the pair's middle", "top of band 2", "wall 1.1 Å below the pair's middle", "top of band 3", "wall 0.1 Å below the pair's middle", "top of band 4", "wall 0.7 Å above the pair's middle", "top of band 5", "wall 1.7 Å above the pair's middle", "top of band 6", "wall 2.7 Å above the pair's middle", "top of band 7", "wall 3.7 Å above the pair's middle", "defect deep in B"], "energies_eV": {"r²SCAN+rVV10": [0.0, -0.052, 1.01, 0.043, 1.004, -0.347, 0.702, -0.212, 0.391, -0.383, 0.858, -0.189, 0.808, -0.211, 0.74, -0.319, -0.297], "r²SCAN": [0.0, -0.053, 1.011, 0.043, 1.011, -0.346, 0.706, -0.209, 0.413, -0.372, 0.87, -0.187, 0.812, -0.209, 0.742, -0.317, -0.295], "PBEsol": [0.0, -0.042, 0.927, 0.033, 0.894, -0.318, 0.641, -0.207, 0.333, -0.365, 0.772, -0.174, 0.747, -0.19, 0.69, -0.28, -0.261], "LDA": [0.0, -0.042, 0.965, 0.035, 0.926, -0.328, 0.669, -0.212, 0.344, -0.378, 0.798, -0.181, 0.774, -0.197, 0.716, -0.291, -0.272], "HSE06": [0.0, -0.048, 0.994, 0.038, 0.988, -0.356, 0.68, -0.224, 0.388, -0.389, 0.847, -0.187, 0.802, -0.207, 0.732, -0.309, -0.289]}}, "in_r²SCAN+rVV10": {"clean_wall_energy_mJ_per_m2": 292, "single_domain": {"lattice_Å": {"a": 3.104, "c": 4.973}, "change_of_polarisation_as_the_wall_passes_by_Berry_phases_µC_per_cm2": 269.7}, "deep_in_A": {"Sc in place of Al": {"distances_to_the_nearest_counter_ions_Å": [2.03, 2.03, 2.04, 2.06, 3.1], "Bader_charge": 1.88}, "O in place of N": {"distances_to_the_nearest_counter_ions_Å": [1.96, 1.97, 1.97, 2.02, 3.1], "Bader_charge": -1.8}, "from_the_first_part_to_the_second_Å": [-3.1, 0.0, 0.0], "furthest_move_of_a_host_atom": "N, by 0.20 Å"}, "deep_in_B": {"Sc in place of Al": {"distances_to_the_nearest_counter_ions_Å": [2.01, 2.01, 2.01, 2.13, 2.91], "Bader_charge": 1.9}, "O in place of N": {"distances_to_the_nearest_counter_ions_Å": [1.92, 1.93, 1.93, 2.13, 2.99], "Bader_charge": -1.72}, "from_the_first_part_to_the_second_Å": [-2.13, 0.0, 0.0], "furthest_move_of_a_host_atom": "N, by 0.15 Å"}, "at_the_lowest_of_the_wall's_places": {"Sc in place of Al": {"distances_to_the_nearest_counter_ions_Å": [1.99, 2.01, 2.02, 2.26, 2.58], "Bader_charge": 1.91}, "O in place of N": {"distances_to_the_nearest_counter_ions_Å": [1.88, 1.91, 1.94, 2.26, 3.11], "Bader_charge": -1.74}, "from_the_first_part_to_the_second_Å": [-2.26, 0.0, 0.0], "furthest_move_of_a_host_atom": "N, by 0.20 Å"}}, "from_the_last_filled_level_to_the_first_empty_one_on_the_k-mesh_deep_in_A_deep_in_B_and_at_the_lowest_place_eV": {"about": "The charged sheet bends the bands across this cell, which can narrow these by 1 eV or more, and in a squat cell its images can widen them. So they're neither the crystal's gap nor a lone defect's level.", "r²SCAN+rVV10": [4.66, 4.31, 4.03], "HSE06": [5.46, 5.32, 5.05], "with_the_walls_and_no_defect": {"r²SCAN+rVV10": 5.59, "HSE06": 6.35}}, "structure_in_r²SCAN+rVV10": {"about": "The atoms within 3.9 Å of the first-named part of the defect at the lowest of the wall's places, in Å from it.", "atoms": ["Sc 0.000 0.000 0.000", "N 0.280 1.936 0.362", "N 0.309 -0.635 -1.878", "N -0.258 -1.283 1.537", "O -2.262 0.000 -0.001", "N 2.581 0.013 -0.013", "Al -2.119 -1.243 1.475", "Al 2.193 1.837 0.340", "Al 2.185 -0.604 -1.786", "Al -0.324 -2.363 -2.092", "Al -0.328 2.986 -1.029", "Al -0.320 0.599 -3.118", "Al 0.347 -2.979 1.110", "Al 0.376 2.381 2.166", "Al 0.360 -0.603 3.166", "Al -2.822 1.768 0.323", "Al -2.834 -0.602 -1.726", "Al 2.809 -1.219 1.448", "N 0.245 -3.481 -0.713", "N 0.265 2.348 -2.709", "N -0.232 1.161 3.441", "N -2.220 2.913 -1.012", "N -2.223 0.583 -3.029", "N -2.221 -2.335 -2.023", "N 2.258 -2.948 1.081", "N 2.247 -0.588 3.108"]}, "run_times": ["r²SCAN+rVV10 relaxation of the unit cell in our DFT code, with starts or steps proposed by the learned potential PET-MAD, and its Berry phases (4 atoms): 26 s on 8 vCPUs (AMD EPYC).", "r²SCAN+rVV10 relaxations and elastic bands of a clean wall in our DFT code, with starts or steps proposed by the learned potential PET-MAD (108 atoms): 710 s on 8 vCPUs (AMD EPYC).", "r²SCAN+rVV10 single points in our DFT code, with a search for lower electronic states, 3 runs (108 to 216 atoms): 142 to 1,676 s each on 8 vCPUs (AMD EPYC).", "r²SCAN+rVV10 relaxations and elastic bands of the clean wall in the defect's cell, in our DFT code, with starts or steps proposed by the learned potential PET-MAD (216 atoms): 2,170 s on 16 vCPUs (AMD EPYC).", "r²SCAN+rVV10 relaxations of the defect with the wall at one place, in our DFT code, with starts or steps proposed by the learned potential PET-MAD, 10 runs (216 atoms): 143 to 260 s each on 8 vCPUs (AMD EPYC).", "r²SCAN+rVV10 relaxations in our DFT code, where the defect's forms at the wall's places differed, from each other's (216 atoms): 340 s on 8 vCPUs (AMD EPYC).", "r²SCAN+rVV10 elastic bands of one step of the wall, in our DFT code, with starts or steps proposed by the learned potential PET-MAD, 7 runs (216 atoms): 667 to 1,451 s each on 8 vCPUs (AMD EPYC).", "r²SCAN relaxation of the unit cell in our DFT code, with starts or steps proposed by the learned potential PET-MAD, and its Berry phases (4 atoms): 22 s on 8 vCPUs (AMD EPYC).", "r²SCAN single points in our DFT code, with a search for lower electronic states, 2 runs (216 atoms): 356 to 1,497 s each on 8 vCPUs (AMD EPYC).", "PBEsol relaxation of the unit cell in our DFT code, with starts or steps proposed by the learned potential PET-MAD, and its Berry phases (4 atoms): 20 s on 8 vCPUs (AMD EPYC).", "PBEsol single points in our DFT code, with a search for lower electronic states, 2 runs (216 atoms): 223 to 465 s each on 8 vCPUs (AMD EPYC).", "LDA relaxation of the unit cell in our DFT code, with starts or steps proposed by the learned potential PET-MAD, and its Berry phases (4 atoms): 17 s on 8 vCPUs (AMD EPYC).", "LDA single points in our DFT code, with a search for lower electronic states, 2 runs (216 atoms): 212 to 375 s each on 8 vCPUs (AMD EPYC).", "HSE06 relaxation of the unit cell in our DFT code, with starts or steps proposed by the learned potential PET-MAD (4 atoms): 19 s on 8 vCPUs (AMD EPYC).", "HSE06 single points in our DFT code, with a search for lower electronic states, 2 runs (216 atoms): 95 to 191 s each on one H200."]}